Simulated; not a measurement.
{"formula": "La4AuO4I3", "space_group": "Amm2", "property": "one free layer's structure and bands, and the energy to peel it off the crystal", "method": {"name": "r²SCAN+rVV10, with HSE06 for the gap that is marked so", "program": "dft", "known_error": "In our tests its exfoliation energies lay within the wide scatter of measurements for three crystals and 35% under the one measurement for a fourth, the gaps of 11 monolayers were on average a fifth narrower than tunnelling spectra give on a substrate (which itself narrows them), and the ionisation energies of three dichalcogenides were within 0.15 eV of the usual values on a substrate, so that with the narrow gaps their affinities came out 0.4 to 0.6 eV too large, while wide-gap BN's ionisation energy was 1.5 eV too small. Those tests were all without HSE06."}, "notes": ["A layer's two faces differ, and the crystal's layers all point one way, so the free layer's energy includes that of the field across it, which the crystal lacks.", "X lies along the layer's a, and Y along its b.", "The layer is polar, so its ionisation energies and affinities are for its lower face and then its upper one, by the heights in its structure.", "The layer's other figures leave out spin–orbit coupling.", "The layer was relaxed with about 14 Å of vacuum between its images, keeping its symmetry, and wasn't tested for distortions or unstable vibrations. Its cell is converged to about 0.3% by its stress, with any steps made between relaxations in fixed cells.", "The space group and the ground state are the bulk crystal's, as are the sizes of the errors in the later notes, though their warnings about the method hold for the layer too.", "The remaining notes are on the crystal's structure and ground state.", "In our tests on compounds of Rh, Ir, Pd, Pt or Au with oxygen or a halogen, the gap in r²SCAN+rVV10 was typically 30 to 50% narrower than HSE06's, which may itself be too wide.", "With spin–orbit coupling a gap in r²SCAN+rVV10 is usually too narrow, so it needn't be nearer the real one than the gap without."], "caution": "Some of these results are doubtful; see the notes after them.", "structure": {"free_layer": {"layer_group_in_its_standard_setting": "pmm2", "cell": {"a": 4.114, "b": 8.209, "gamma": 90.0}, "columns": ["element", "x", "y", "height_Å"], "atoms": [["La", 0.0, 0.5, -1.226], ["La", 0.0, 0.0, -1.219], ["La", 0.5, 0.252, 1.183], ["La", 0.5, 0.748, 1.183], ["Au", 0.0, 0.5, 2.815], ["O", 0.5, 0.5, -0.041], ["O", 0.0, 0.2495, -0.019], ["O", 0.0, 0.7505, -0.019], ["O", 0.5, 0.0, -0.003], ["I", 0.5, 0.2495, -3.126], ["I", 0.5, 0.7505, -3.126], ["I", 0.0, 0.0, 3.126]], "relaxed_in": "r²SCAN+rVV10"}, "bulk_crystal": {"cell": {"a": 4.148, "b": 8.301, "c": 16.846}, "sites": [["La", "2a", 0, 0, 0], ["La", "2a", 0, 0, 0.4945], ["La", "4e", 0.5, 0.2436, 0.6381], ["Au", "2a", 0, 0, 0.7369], ["O", "2b", 0.5, 0, 0.0691], ["O", "2b", 0.5, 0, 0.5626], ["O", "4d", 0, 0.2466, 0.5659], ["I", "2a", 0, 0, 0.2406], ["I", "4e", 0.5, 0.2379, 0.885]], "relaxed_in": "r²SCAN+rVV10", "starting_structure": "a calculated one, made by putting other elements into a structure from the Materials Project or the Crystallography Open Database and relaxing it with the learned potential PET-OMat"}}, "values": {"exfoliation_energy_meV_per_Å2": 21.3, "exfoliation_energy_meV_per_atom": 61, "layer_band_gap_eV": 2.83, "layer_gap_is_direct": false, "layer_least_direct_gap_eV": 3.01, "layer_valence_top_at": "S", "layer_conduction_bottom_at": "X", "layer_band_gap_hse06_eV": 3.03, "layer_band_gap_with_spin_orbit_eV": 2.64, "layer_ionisation_energy_eV": [6.74, 6.45], "layer_electron_affinity_eV": [3.91, 3.62], "layer_step_in_vacuum_level_eV": 0.29, "layer_magnetic_order": "none", "layer_thickness_between_outermost_nuclei_Å": 6.25, "layer_strain_when_freed_percent": {"least": -1.1, "greatest": -0.8}, "layer_spacing_in_the_crystal_Å": 8.42, "shortest_contact_between_layers_Å": 3.8}, "ground_state": {"method": "r²SCAN+rVV10", "program": "dft", "energy_above_hull_meV_per_atom": 41, "magnetic_order": "none"}, "notes_on_the_results": {"notes": ["Where the edges lie is less sure than the gap, since other valleys may come close.", "In HSE06, by the DFT code, at the same positions and without spin–orbit coupling or a dipole correction, the layer's gap is 3.03 eV, indirect by 0.20 eV. The crystal's gap in HSE06 is 3.20 eV.", "In the DFT code's r²SCAN+rVV10, with no dipole correction, the layer's gap is 2.64 eV with spin–orbit coupling and 2.83 eV without.", "The shortest contact between the crystal's layers is Au–I, which may be partly a chemical bond, unlike those in the van der Waals crystals of our tests."]}, "run_times": {"this_property": ["r²SCAN+rVV10 single point, 9 runs (12 atoms): from 20 s (18 k-points, cell with vacuum) to 49 s (72 k-points) on 4 vCPUs (Intel Xeon), summing to 5.2 min.", "r²SCAN+rVV10 relaxation in a fixed cell, 4 runs (12 atoms, 18 k-points, cell with vacuum): from 18 s (6 steps) to 23 s (5 steps) on 16 vCPUs (Intel Xeon), summing to 82 s.", "r²SCAN+rVV10 single point with band energies, 6 runs (12 atoms, 18 k-points): from 21 s (bands at 15 k-points, cell with vacuum) to 45 s (bands at 65 k-points, cell with vacuum) on 16 vCPUs (Intel Xeon), summing to 3.4 min.", "HSE06 single point with band energies (12 atoms, 18 k-points, bands at 6 k-points): 63 s on 32 vCPUs (Intel Xeon).", "HSE06 single point with band energies (12 atoms, 32 k-points, bands at 4 k-points): 64 s on 16 vCPUs (Intel Xeon).", "r²SCAN+rVV10+SOC single point with band energies, 2 runs (12 atoms, 15 k-points, cell with vacuum): 52 s (with a search for the band edges over many further k-points) and 58 s (bands at 13 k-points) on 16 vCPUs (Intel Xeon).", "Together these used 2.9 vCPU-hours."]}}